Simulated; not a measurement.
{"series": "surface segregation, as the face changes (dopant: B; its sublattice: cation sites; crystal: GaN; cover: none)", "what_changes": "the face", "about": "These values are gathered from the members' own records, and the series may have further members that aren't given here. A pair of members is compared in the methods that have both. The methods disagree on it if two put it in opposite orders, each by more than any stated margin, and it's otherwise too close to tell if one is within that margin. Signs are counted likewise. A percentage is null where the mean size is within the margin. Agreement between methods doesn't show that they're right.", "quantities": [{"quantity": "the segregation energy from a deep layer to the lowest site in the outermost layer of the atoms that it replaces, with any cover left in place, in eV", "methods_and_checks": ["Plane-wave PAW DFT on slabs in the DFT code, with no zero-point terms. The structures were relaxed with r²SCAN+rVV10, and any other method is a single point on those. This sort of step missed our check against measurements. Against 6 measured segregation enthalpies on Si(001) and Ge(001), r²SCAN+rVV10 was off by 0.29 eV on average (53% of their mean size), and too low in 4. On the same structures the error was 0.30 eV (53%) in HSE06-D3(BJ), 0.26 eV (47%) in rev-vdW-DF2, 0.28 eV (51%) in RPBE. Of 9 differences over 0.3 eV between those cases, r²SCAN+rVV10 had the right sign in 8, and was off by 0.39 eV (72%) on average. The references are all one laboratory's, from growth that may not have reached equilibrium, and no compound was checked. RPBE has no dispersion term, so can put a state that dispersion binds, as it does a large adsorbed molecule, far too high. The methods' agreement is therefore also counted without it. "], "members": [{"member": "(000-1)-2×2 with metal adatoms", "r²SCAN+rVV10": -0.68, "HSE06-D3(BJ)": -0.87, "rev-vdW-DF2": -0.3, "RPBE": -0.37}, {"member": "(0001)-2×2 with metal adatoms", "r²SCAN+rVV10": 0.94, "HSE06-D3(BJ)": 0.89, "rev-vdW-DF2": 1.48, "RPBE": 1.46, "ωB97M-V": 0.95}, {"member": "(10-10)", "r²SCAN+rVV10": -1.85, "HSE06-D3(BJ)": -1.93, "rev-vdW-DF2": -1.71, "RPBE": -1.8, "ωB97M-V": -1.92}, {"member": "(11-20)", "r²SCAN+rVV10": -2.12, "HSE06-D3(BJ)": -2.23, "rev-vdW-DF2": -1.86, "RPBE": -1.84, "ωB97M-V": -2.19}], "agreement": {"margin": 0.03, "all methods but RPBE": {"on_each_member's_sign": {"agree": 4, "disagree": 0}, "on_each_pair's_order": {"agree": 6, "disagree": 0}}, "all methods": {"on_each_member's_sign": {"agree": 4, "disagree": 0}, "on_each_pair's_order": {"agree": 6, "disagree": 0}}, "HSE06-D3(BJ) against r²SCAN+rVV10": {"on_each_member's_sign": {"agree": 4, "disagree": 0}, "on_each_pair's_order": {"agree": 6, "disagree": 0}, "mean_difference": -0.107, "mean_absolute_difference_as_percent_of_the_mean_size": 7.7, "mean_absolute_difference_in_changes_between_members_as_percent_of_their_mean_size": 4.3}, "rev-vdW-DF2 against r²SCAN+rVV10": {"on_each_member's_sign": {"agree": 4, "disagree": 0}, "on_each_pair's_order": {"agree": 6, "disagree": 0}, "mean_difference": 0.33, "mean_absolute_difference_as_percent_of_the_mean_size": 23.6, "mean_absolute_difference_in_changes_between_members_as_percent_of_their_mean_size": 12.8}, "ωB97M-V against r²SCAN+rVV10": {"on_each_member's_sign": {"agree": 3, "disagree": 0}, "on_each_pair's_order": {"agree": 3, "disagree": 0}, "mean_difference": -0.0433, "mean_absolute_difference_as_percent_of_the_mean_size": 3.1, "mean_absolute_difference_in_changes_between_members_as_percent_of_their_mean_size": 2.6}, "RPBE against r²SCAN+rVV10": {"on_each_member's_sign": {"agree": 4, "disagree": 0}, "on_each_pair's_order": {"agree": 6, "disagree": 0}, "mean_difference": 0.29, "mean_absolute_difference_as_percent_of_the_mean_size": 20.8, "mean_absolute_difference_in_changes_between_members_as_percent_of_their_mean_size": 13.9}}}, {"quantity": "the segregation energy from a deep layer to the lowest site in the second outermost layer of the atoms that it replaces, with any cover left in place, in eV", "methods_and_checks": ["Plane-wave PAW DFT on slabs in the DFT code, with no zero-point terms. The structures were relaxed with r²SCAN+rVV10, and any other method is a single point on those. This sort of step missed our check against measurements. Against 6 measured segregation enthalpies on Si(001) and Ge(001), r²SCAN+rVV10 was off by 0.29 eV on average (53% of their mean size), and too low in 4. On the same structures the error was 0.30 eV (53%) in HSE06-D3(BJ), 0.26 eV (47%) in rev-vdW-DF2, 0.28 eV (51%) in RPBE. Of 9 differences over 0.3 eV between those cases, r²SCAN+rVV10 had the right sign in 8, and was off by 0.39 eV (72%) on average. The references are all one laboratory's, from growth that may not have reached equilibrium, and no compound was checked. RPBE has no dispersion term, so can put a state that dispersion binds, as it does a large adsorbed molecule, far too high. The methods' agreement is therefore also counted without it. "], "members": [{"member": "(000-1)-2×2 with metal adatoms", "r²SCAN+rVV10": -0.83, "HSE06-D3(BJ)": -0.92, "rev-vdW-DF2": -0.75, "RPBE": -0.71}, {"member": "(0001)-2×2 with metal adatoms", "r²SCAN+rVV10": -0.8, "HSE06-D3(BJ)": -0.8, "rev-vdW-DF2": -0.83, "RPBE": -0.94}, {"member": "(10-10)", "r²SCAN+rVV10": -0.57, "HSE06-D3(BJ)": -0.63, "rev-vdW-DF2": -0.58, "RPBE": -0.59, "ωB97M-V": -0.59}, {"member": "(11-20)", "r²SCAN+rVV10": -0.37, "HSE06-D3(BJ)": -0.41, "rev-vdW-DF2": -0.36, "RPBE": -0.36, "ωB97M-V": -0.37}], "agreement": {"margin": 0.03, "all methods but RPBE": {"on_each_member's_sign": {"agree": 4, "disagree": 0}, "on_each_pair's_order": {"agree": 5, "disagree": 1}}, "all methods": {"on_each_member's_sign": {"agree": 4, "disagree": 0}, "on_each_pair's_order": {"agree": 5, "disagree": 1}}, "HSE06-D3(BJ) against r²SCAN+rVV10": {"on_each_member's_sign": {"agree": 4, "disagree": 0}, "on_each_pair's_order": {"agree": 5, "disagree": 0, "too_close_to_tell": 1}, "mean_difference": -0.0475, "mean_absolute_difference_as_percent_of_the_mean_size": 7.4, "mean_absolute_difference_in_changes_between_members_as_percent_of_their_mean_size": 18.0}, "rev-vdW-DF2 against r²SCAN+rVV10": {"on_each_member's_sign": {"agree": 4, "disagree": 0}, "on_each_pair's_order": {"agree": 5, "disagree": 0, "too_close_to_tell": 1}, "mean_difference": 0.0125, "mean_absolute_difference_as_percent_of_the_mean_size": 5.1, "mean_absolute_difference_in_changes_between_members_as_percent_of_their_mean_size": 21.7}, "ωB97M-V against r²SCAN+rVV10": {"on_each_member's_sign": {"agree": 2, "disagree": 0}, "on_each_pair's_order": {"agree": 1, "disagree": 0}, "mean_difference": -0.01, "mean_absolute_difference_as_percent_of_the_mean_size": 2.1, "mean_absolute_difference_in_changes_between_members_as_percent_of_their_mean_size": 10.0}, "RPBE against r²SCAN+rVV10": {"on_each_member's_sign": {"agree": 4, "disagree": 0}, "on_each_pair's_order": {"agree": 5, "disagree": 0, "too_close_to_tell": 1}, "mean_difference": -0.0075, "mean_absolute_difference_as_percent_of_the_mean_size": 11.3, "mean_absolute_difference_in_changes_between_members_as_percent_of_their_mean_size": 50.3}}}]}